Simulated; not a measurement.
{"material": "amorphous SiO₂/largely crystalline HfO₂ with an oxide layer of 75% Mo and 25% Ba", "family": "dipole layers between amorphous silica and largely crystalline hafnia", "design": {"dopant": "Mo", "codopant": "Ba", "share": 25}, "added_cations_1e14_per_cm2": {"Ba": 1.81, "Mo": 5.44}, "method": "Learned potentials made this structure. NEP89 quenched the two films, and PET-MAD relaxed them, and then, with every mass set to 25 u, melted the middle of the stack at 5000 K, held it at 3200 K for 4.5 ps, cooled it to 1400 K in 9 ps and then to 100 K, and relaxed it. r²SCAN at 500 eV (PAW, Γ point, dipole correction) then relaxed it for up to 12 steps, towards 0.12 eV/Å. Atoms tagged 0 stayed where the potentials put them, and those tagged 2 moved as one body. The undoped stacks' and crystalline oxides' values were calculated beforehand in the DFT code, with the same PAW files. A threshold shift is the vacuum step of a blank, which is the same stack with a layer of HfO₂, less this stack's.", "check_against_measurements": "This method missed its check: for six elements, differences between mean shifts were 0.32 V off, where 0.25 was allowed and predicting no change gives 0.44. That supports a large change's direction, and not its size. The other quantities are unchecked. No measured shift was compared for Ba. No measured shift was compared for Mo.", "limits": "There is no silicon channel, gate metal or fixed charge, and the layer was put at the interface by hand. The potentials have no explicit long-range electrostatics. PET-MAD's energies favour large dipoles more than r²SCAN's do, so it probably exaggerates differences between layers. The slab's free faces can set its gap. The melt's height is fixed by an assumed volume for each oxide, which the added thickness mostly repeats.", "note": "This is one small glass. Its step scatters from glass to glass by 0.6 to 1.2 V, depending on the layer, so only the mean of many is a prediction. A state's shares are as the DFT code divides it among the atoms, and another division would give other shares.", "zero_of_the_shifts": "The blank only adds HfO₂ to HfO₂, which should shift nothing, yet its vacuum step lies 0.26 ± 0.05 V from that of the stack with no layer, for an unknown cause. So the zero of these shifts is unsure by about that much, and those from the blank were mostly more negative than the measured ones.", "threshold_shift_of_all_cells_V": {"mean": -0.727, "standard_error": 0.089, "cells": 125, "mean_from_the_stack_with_no_layer": -0.458}, "r2SCAN": {"vacuum_step_hafnia_less_silica_eV": -0.353, "slab_gap_eV": 2.051, "highest_filled_state_shares": {"Si": 0.0, "O": 0.94, "Hf": 0.06, "Mo": 0.0, "Ba": 0.0}, "lowest_empty_state_shares": {"Si": 0.0, "O": 0.37, "Hf": 0.05, "Mo": 0.58, "Ba": 0.0}, "threshold_shift_V": -1.622, "largest_force_left_eV_per_angstrom": 0.097, "dopants": {"Ba": {"effective_coordination_number": 6.19, "oxygen_bond_angstrom": 2.74, "share_of_its_oxygens_on_Si": 0.08, "share_of_its_oxygens_on_Hf": 0.42}, "Mo": {"effective_coordination_number": 4.04, "oxygen_bond_angstrom": 1.794, "share_of_its_oxygens_on_Si": 0.17, "share_of_its_oxygens_on_Hf": 0.42}}, "Si_O_Si_bridges": 45, "oxygens_on_one_Si": 6, "O_O_bonds": 0}, "structure_from_the_learned_potentials": {"cell_angstrom": [10.5, 10.5, 31.0], "elements": "Si Si O O O Si O Si Si O O Si O O Si O O O O O O Si O O Si Si Si Si O O O Si O O O O Si O Si O O O O O Si O O O Si O O Si O Si O O Si O O O Si O Si O O O O O Si O Si O O O O Hf O Hf O Hf O O Hf O Hf Hf O O Hf O O O Hf O Hf O Hf O O O Hf O Hf O Hf Hf O Hf O O O O O O O O O O O O Hf O O O O Hf Hf O O Hf O O O Hf Hf Hf O Hf O O Hf O O O O O O Mo O Mo O O Mo O O O Mo O O Mo O O O O Ba O O Mo O Ba O O", "tags": "0110110001000111101101101011110110011101111111001001001110100000110001002121111122221222211212122111112211122121112121212212121212222122211122111111111111111111111111111111", "positions_angstrom": [[5.265, 9.789, 6.451], [7.601, 5.742, 9.523], [5.325, 3.595, 11.269], [4.364, 3.748, 6.856], [8.732, 5.321, 10.637], [6.372, 2.61, 12.111], [2.082, 4.79, 7.506], [4.171, 7.804, 8.464], [0.012, 1.104, 7.178], [3.568, 9.539, 12.059], [4.382, 6.175, 8.184], [0.307, 8.926, 6.186], [2.952, 1.602, 7.661], [9.815, 2.034, 13.024], [9.167, 8.663, 11.598], [7.576, 4.855, 15.555], [7.142, 5.911, 13.155], [5.263, 8.869, 7.828], [0.35, 4.051, 11.634], [1.415, 8.942, 10.722], [6.665, 4.502, 8.976], [3.905, 7.998, 11.672], [1.795, 2.929, 9.39], [0.81, 10.486, 6.29], [10.378, 0.512, 12.984], [8.231, 9.89, 6.423], [1.17, 7.5, 11.442], [6.699, 7.015, 12.075], [4.76, 2.565, 14.574], [2.16, 1.173, 15.086], [0.596, 0.721, 8.676], [7.776, 4.66, 13.981], [0.106, 2.376, 16.235], [3.448, 6.298, 5.815], [4.139, 8.991, 5.525], [7.762, 8.235, 12.288], [2.278, 10.192, 11.334], [9.364, 4.583, 13.682], [2.056, 1.378, 8.994], [2.594, 7.123, 12.133], [9.193, 8.317, 10.026], [0.213, 10.457, 17.107], [6.646, 6.644, 10.493], [1.517, 2.211, 18.458], [10.319, 5.024, 10.474], [1.225, 3.481, 14.075], [1.498, 8.148, 5.395], [10.365, 4.466, 8.983], [10.428, 3.522, 13.097], [6.758, 9.815, 5.764], [2.825, 8.132, 7.606], [6.134, 3.244, 9.855], [8.307, 6.558, 8.276], [2.994, 7.885, 5.998], [4.088, 7.956, 10.059], [2.847, 0.567, 10.111], [1.466, 2.613, 15.415], [8.932, 0.849, 6.815], [10.334, 7.76, 12.368], [9.318, 9.075, 5.497], [3.603, 5.219, 7.076], [0.397, 2.699, 7.067], [4.455, 2.186, 7.462], [5.073, 0.924, 6.625], [7.265, 2.387, 10.725], [0.769, 6.334, 10.422], [5.297, 2.321, 8.861], [10.45, 8.149, 7.605], [1.056, 3.74, 8.176], [5.212, 7.512, 12.463], [9.045, 8.014, 8.434], [8.076, 9.159, 7.856], [2.114, 5.738, 25.545], [5.574, 1.056, 16.4], [9.109, 5.738, 25.542], [7.19, 5.121, 17.544], [7.838, 10.121, 17.174], [4.022, 5.936, 21.405], [4.34, 5.344, 15.073], [7.243, 0.573, 21.418], [9.102, 2.929, 25.601], [2.108, 0.488, 25.551], [0.36, 1.78, 25.179], [0.364, 0.526, 23.596], [8.882, 3.817, 20.14], [9.116, 9.617, 24.082], [9.114, 0.489, 25.553], [0.36, 3.252, 23.793], [3.861, 7.028, 25.177], [7.852, 2.422, 21.049], [5.627, 7.078, 21.524], [5.611, 8.178, 25.604], [9.357, 9.116, 19.604], [5.607, 0.487, 25.538], [2.218, 8.51, 20.258], [7.369, 0.521, 23.595], [2.112, 4.365, 24.074], [9.351, 4.768, 21.818], [5.424, 3.87, 17.158], [2.133, 1.901, 21.699], [5.505, 3.228, 20.397], [3.836, 2.081, 19.925], [9.107, 4.363, 24.076], [7.347, 5.774, 23.595], [0.504, 5.95, 21.552], [3.829, 0.716, 21.495], [6.395, 1.182, 19.269], [5.604, 4.368, 24.078], [2.114, 2.93, 25.602], [10.253, 7.53, 20.528], [2.111, 8.18, 25.603], [0.012, 2.446, 20.374], [2.075, 9.854, 21.982], [3.801, 9.766, 20.101], [7.366, 8.498, 23.792], [9.165, 10.2, 21.753], [5.607, 5.736, 25.556], [5.589, 9.794, 21.896], [3.849, 0.519, 23.59], [2.05, 4.554, 21.881], [5.612, 9.609, 24.074], [5.604, 2.928, 25.602], [3.84, 4.536, 19.9], [3.862, 8.494, 23.785], [6.27, 6.713, 17.523], [3.856, 1.778, 25.171], [2.19, 3.299, 20.201], [3.858, 3.242, 23.777], [5.388, 4.434, 21.944], [7.361, 7.027, 25.179], [0.364, 8.498, 23.782], [0.366, 5.775, 23.59], [7.354, 3.248, 23.783], [0.488, 0.712, 21.492], [0.364, 7.032, 25.173], [2.113, 9.616, 24.076], [3.866, 5.771, 23.593], [5.477, 8.509, 20.262], [6.934, 4.168, 19.348], [7.076, 10.284, 14.549], [7.357, 1.782, 25.173], [9.116, 8.178, 25.605], [1.557, 7.455, 18.548], [9.164, 3.079, 18.126], [0.704, 5.035, 19.63], [0.743, 9.96, 19.89], [10.428, 10.298, 14.405], [4.34, 3.786, 15.775], [9.267, 0.626, 18.999], [5.57, 0.591, 14.446], [5.546, 1.748, 21.798], [9.518, 7.937, 17.946], [0.079, 6.388, 18.282], [1.476, 8.429, 15.445], [9.4, 10.208, 11.947], [7.395, 9.329, 20.027], [10.341, 1.758, 18.081], [0.367, 5.766, 16.738], [1.37, 0.579, 12.306], [1.571, 10.082, 15.983], [5.726, 1.219, 12.665], [2.228, 7.109, 21.671], [2.601, 3.459, 16.29], [4.424, 9.857, 14.563], [8.966, 8.424, 15.33], [3.879, 7.307, 19.695], [8.881, 5.58, 18.724], [6.324, 0.167, 17.793], [5.418, 9.2, 18.108], [3.842, 7.402, 16.903], [7.099, 3.31, 13.368], [2.899, 9.943, 17.076]]}, "structure_after_r2SCAN": {"cell_angstrom": [10.5, 10.5, 31.0], "elements": "Si Si O O O Si O Si Si O O Si O O Si O O O O O O Si O O Si Si Si Si O O O Si O O O O Si O Si O O O O O Si O O O Si O O Si O Si O O Si O O O Si O Si O O O O O Si O Si O O O O Hf O Hf O Hf O O Hf O Hf Hf O O Hf O O O Hf O Hf O Hf O O O Hf O Hf O Hf Hf O Hf O O O O O O O O O O O O Hf O O O O Hf Hf O O Hf O O O Hf Hf Hf O Hf O O Hf O O O O O O Mo O Mo O O Mo O O O Mo O O Mo O O O O Ba O O Mo O Ba O O", "tags": "0110110001000111101101101011110110011101111111001001001110100000110001002121111122221222211212122111112211122121112121212212121212222122211122111111111111111111111111111111", "positions_angstrom": [[5.265, 9.789, 6.451], [7.58, 5.754, 9.517], [5.281, 3.635, 11.248], [4.364, 3.748, 6.856], [8.706, 5.332, 10.623], [6.308, 2.656, 12.121], [2.082, 4.79, 7.506], [4.171, 7.804, 8.464], [0.012, 1.104, 7.178], [3.506, 9.554, 12.071], [4.382, 6.175, 8.184], [0.307, 8.926, 6.186], [2.952, 1.602, 7.661], [9.765, 2.099, 12.967], [9.128, 8.705, 11.584], [7.454, 4.946, 15.546], [7.074, 5.936, 13.112], [5.263, 8.869, 7.828], [0.325, 4.136, 11.649], [1.385, 8.977, 10.692], [6.665, 4.502, 8.976], [3.854, 8.024, 11.66], [1.796, 2.929, 9.386], [0.81, 10.486, 6.29], [10.322, 0.575, 12.937], [8.231, 9.89, 6.423], [1.126, 7.541, 11.415], [6.657, 7.053, 12.043], [4.677, 2.639, 14.564], [2.066, 1.293, 15.096], [0.596, 0.721, 8.676], [7.693, 4.713, 13.984], [0.011, 2.522, 16.252], [3.448, 6.298, 5.815], [4.139, 8.991, 5.525], [7.721, 8.268, 12.258], [2.239, 10.221, 11.323], [9.278, 4.622, 13.685], [2.056, 1.378, 8.994], [2.544, 7.141, 12.102], [9.174, 8.334, 10.018], [0.14, 10.586, 17.075], [6.617, 6.67, 10.461], [1.424, 2.296, 18.458], [10.294, 5.062, 10.459], [1.151, 3.569, 14.076], [1.498, 8.148, 5.395], [10.365, 4.466, 8.983], [10.365, 3.589, 13.094], [6.758, 9.815, 5.764], [2.825, 8.132, 7.606], [6.115, 3.259, 9.86], [8.307, 6.558, 8.276], [2.994, 7.885, 5.998], [4.056, 7.986, 10.047], [2.853, 0.577, 10.108], [1.371, 2.727, 15.436], [8.932, 0.849, 6.815], [10.303, 7.814, 12.348], [9.318, 9.075, 5.497], [3.603, 5.219, 7.076], [0.397, 2.699, 7.067], [4.455, 2.186, 7.462], [5.073, 0.924, 6.625], [7.229, 2.417, 10.756], [0.716, 6.388, 10.38], [5.297, 2.321, 8.861], [10.45, 8.149, 7.605], [1.056, 3.74, 8.176], [5.173, 7.55, 12.428], [9.045, 8.014, 8.434], [8.076, 9.159, 7.856], [1.956, 5.854, 25.556], [5.488, 1.135, 16.404], [8.952, 5.854, 25.553], [7.064, 5.191, 17.562], [7.681, 10.16, 17.165], [3.856, 6.044, 21.414], [4.294, 5.432, 15.067], [7.088, 0.685, 21.444], [8.945, 3.044, 25.612], [1.95, 0.603, 25.562], [0.203, 1.895, 25.19], [0.207, 0.642, 23.607], [8.744, 3.91, 20.143], [8.958, 9.732, 24.093], [8.956, 0.605, 25.564], [0.202, 3.368, 23.804], [3.704, 7.143, 25.189], [7.736, 2.507, 21.06], [5.452, 7.194, 21.542], [5.453, 8.293, 25.616], [9.201, 9.231, 19.634], [5.449, 0.603, 25.549], [2.057, 8.621, 20.28], [7.211, 0.636, 23.606], [1.954, 4.481, 24.085], [9.205, 4.857, 21.821], [5.32, 3.918, 17.156], [1.966, 2.013, 21.692], [5.351, 3.338, 20.412], [3.693, 2.187, 19.948], [8.949, 4.479, 24.087], [7.19, 5.89, 23.607], [0.347, 6.054, 21.57], [3.68, 0.831, 21.51], [6.244, 1.273, 19.276], [5.447, 4.483, 24.089], [1.956, 3.045, 25.613], [10.107, 7.638, 20.538], [1.954, 8.296, 25.615], [-0.136, 2.52, 20.305], [1.91, 9.97, 21.991], [3.64, 9.873, 20.123], [7.208, 8.614, 23.804], [9.017, 10.302, 21.75], [5.449, 5.851, 25.567], [5.432, 9.913, 21.903], [3.692, 0.634, 23.601], [1.896, 4.666, 21.885], [5.454, 9.725, 24.086], [5.446, 3.044, 25.613], [3.683, 4.651, 19.89], [3.705, 8.61, 23.796], [6.106, 6.754, 17.59], [3.699, 1.894, 25.183], [2.048, 3.403, 20.197], [3.701, 3.358, 23.788], [5.222, 4.55, 21.945], [7.203, 7.143, 25.191], [0.207, 8.614, 23.794], [0.208, 5.891, 23.602], [7.196, 3.364, 23.794], [0.34, 0.812, 21.507], [0.206, 7.147, 25.185], [1.955, 9.731, 24.087], [3.708, 5.887, 23.605], [5.322, 8.614, 20.276], [6.805, 4.23, 19.349], [7.032, 10.422, 14.564], [7.199, 1.897, 25.185], [8.959, 8.293, 25.616], [1.408, 7.552, 18.555], [9.041, 3.209, 18.114], [0.544, 5.138, 19.639], [0.59, 10.069, 19.896], [10.372, 10.377, 14.361], [4.257, 3.872, 15.759], [9.123, 0.722, 18.95], [5.502, 0.684, 14.463], [5.404, 1.865, 21.81], [9.38, 8.073, 17.971], [-0.086, 6.507, 18.307], [1.4, 8.536, 15.447], [9.346, 10.257, 11.907], [7.232, 9.446, 20.024], [10.222, 1.889, 18.103], [0.168, 5.907, 16.744], [1.313, 0.632, 12.251], [1.506, 10.193, 15.983], [5.642, 1.276, 12.66], [2.066, 7.22, 21.684], [2.513, 3.59, 16.283], [4.381, 9.925, 14.544], [8.931, 8.559, 15.373], [3.712, 7.416, 19.706], [8.719, 5.707, 18.75], [6.194, 0.232, 17.817], [5.26, 9.28, 18.118], [3.674, 7.451, 16.973], [7.019, 3.352, 13.387], [2.835, 10.047, 17.068]]}, "run_times": ["melt and quench of 2 cells with the learned potential PET-MAD, 64 runs (172 atoms): 2,215 to 5,011 s each on 4 vCPUs (AMD EPYC, Intel Xeon).", "r²SCAN relaxation, 128 runs (172 atoms): 112 to 2,247 s each on 16 vCPUs (AMD EPYC, Intel Xeon).", "HSE06 single point, 4 runs (172 atoms): 556 to 752 s each on 16 vCPUs (AMD EPYC, Intel Xeon)."]}